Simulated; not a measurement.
{"formula": "Sr2CoScO5", "space_group": "P2_1", "property": "orbital make-up of the electronic states", "method": {"name": "r²SCAN+U (U = 2.3 eV on Co), with Löwdin's projections of the states", "program": "our DFT code", "known_error": "In our tests on eleven compounds of Cr to Ni, VASP's U, which acts on other orbitals than our DFT code's, gave the d states 1 to 9 points more of the valence edge, in one made the lowest empty state another band's, and moved the d states' centre up by up to 0.4 eV and the anion's p down by up to 0.6 in the five where those were compared, while another choice of orbitals often changes a share by 10 to 60% of itself."}, "notes": ["Our DFT code projects the states on free atoms' orbitals, made orthogonal by Löwdin's method, and our own script averages over energy, so counts and shares are approximate.", "A shell's centre is the mean energy of the middle 80% of its filled states, over all its element's atoms, and its marks are the means around their 10% and 90% points. Its count includes its share of the bonds, so a formally empty shell has one too.", "What a shell has below the lowest energy that is counted, as in the 2s bands of N, O and F, is left out, so its count can be short.", "Energies are from the valence-band top, and states are counted down to −12 eV. A shell may have gaps between its marks, so its centre is a mean and needn't be a level. Weight in a distant band can pull a mark far out, and the centre too.", "The U lowers the filled states of the shell that it acts on and raises the empty ones, so these figures depend on its size.", "The shares of the highest filled and the lowest empty state are means over any states that are degenerate with them. Those within 0.3 eV can differ, since a flatter band nearby can outweigh that state.", "The rest of the states lies in shells that aren't named, such as most elements' outer s, or in no orbital, as between the atoms. Most metals' empty p shells aren't projected on, so their neighbours' counts and shares take in part of that weight.", "The empty d shell of Sr is projected on for the shares, and not for the counts.", "The d shells of Sr and Sc are wide enough to take in part of the neighbours' states, so their weight in the filled states can be too high.", "The remaining notes are on the crystal's structure and ground state.", "In our tests on oxides, the gap in r²SCAN with a U missed measured ones by 0.5 eV on average, and was about as often too wide as too narrow.", "r²SCAN+U can choose the wrong magnetic order, or give one to a crystal that really has none.", "With a U, an order of the d orbitals can distort a crystal far more than it really does."], "caution": "The crystal's structure or ground state is in some doubt; see the notes after the results.", "structure": {"cell": {"a": 3.307, "b": 10.455, "c": 7.16, "beta": 103.15}, "sites": [["Sr", "2a", 0.1028, 0, 0.2191], ["Sr", "2a", 0.1411, 0.3681, 0.2814], ["Co", "2a", 0.4456, 0.2327, 0.9212], ["Sc", "2a", 0.218, 0.6587, 0.4202], ["O", "2a", 0.0509, 0.6444, 0.0983], ["O", "2a", 0.2837, 0.0287, 0.5736], ["O", "2a", 0.3148, 0.2898, 0.6422], ["O", "2a", 0.3584, 0.6794, 0.7076], ["O", "2a", 0.4869, 0.8918, 0.991]], "relaxed_in": "r²SCAN+U (U = 2.3 eV on Co)", "starting_structure": "a calculated one from the Alexandria database"}, "values": {"filled_shells": {"Co 3d": {"electrons_per_atom": 6.9, "centre_eV": -4.15, "lower_mark_eV": -6.1, "upper_mark_eV": -0.7}, "Sc 3d": {"electrons_per_atom": 1.2, "centre_eV": -1.87, "lower_mark_eV": -3.4, "upper_mark_eV": -0.7}, "O 2p": {"electrons_per_atom": 5.2, "centre_eV": -1.64, "lower_mark_eV": -3.6, "upper_mark_eV": -0.3}}, "shares_within_0.3_eV_of_the_valence_band_top_percent": {"O 2p": 81, "Co 3d": 14, "Sr 4d": 2, "Sc 3d": 1, "the rest": 2}, "shares_within_0.3_eV_of_the_conduction_band_bottom_percent": {"Co 3d": 71, "O 2p": 23, "Sr 4d": 3, "Sc 3d": 1, "the rest": 3}, "shares_of_the_highest_filled_state_percent": {"O 2p": 77, "Co 3d": 19, "Sr 4d": 2, "Sc 3d": 1, "the rest": 2}, "shares_of_the_lowest_empty_state_percent": {"Co 3d": 81, "O 2p": 15, "Sr 4d": 3, "the rest": 1}}, "ground_state": {"method": "r²SCAN+U", "program": "our DFT code", "energy_above_hull_meV_per_atom": 76, "magnetic_order": "antiferromagnetic"}, "notes_on_the_results": {"notes": ["The remaining notes are on the crystal's structure and ground state.", "The crystal's relaxation began in space group Cmc2_1 with 18 atoms in the primitive cell, and didn't keep that symmetry.", "The electrons with a U may settle in several states, and this is the lowest that a search found in this cell."]}, "run_times": {"this_property": ["Our DFT code, r²SCAN+U single point with density of states, 2 runs (36 atoms, 48 k-points, 432-point k-mesh for the density of states, spin-polarised): 5.2 to 6.2 min each on 16 vCPUs (AMD EPYC).", "Of these, the runs added for the analysis of the shells (methods run: r²SCAN+U) used 1.7 vCPU-hours.", "Of these, the runs added for the analysis of the band edges (methods run: r²SCAN+U) used 83 vCPU-minutes.", "A calculation may also rest on runs that weren't added for it."]}}